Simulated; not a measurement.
{"formula": "BaCaAg4", "space_group": "P6/mmm", "property": "optical response and colour of a metal", "method": {"name": "r²SCAN", "program": "dft", "known_error": "In our tests on 21 metals, its reflectance near 633 nm missed the measured one by 4 percentage points in the median, but by 19 to 28 in copper, TiN and AuAl₂, and in an earlier test by 38 in VN."}, "notes": ["The spectrum is that of independent particles, without local fields or spin–orbit coupling. The free electrons' damping isn't calculated, but taken as 0.1 eV. The transitions between bands are smeared by 0.1 eV, and their lifetimes, which would smooth peaks and dips, are left out.", "A reflectance is a flat surface's at normal incidence, and the colour is that of its mirror reflection in daylight. They and ε are means over polarisations. The film is free-standing and has that mean ε, and the sunlight is AM1.5G. The sphere is far smaller than the wavelength, and a value for a range is a mean over photon energy.", "r²SCAN puts the filled d bands of Ag too high, so any transitions from them begin too low, in a true metal by some tenths of an eV.", "The lowest plasmon is taken as the first energy at which ε₁ rises through zero with an ε₂ under 2, or under 5 if that zero is sharp. The strongest peak of energy loss can lie far higher. Over 8 eV ε₁ often grazes zero, so the plasmon can be many eV wide, and another zero could have counted. Its energy hasn't been tested against measurement."], "structure": {"cell": {"a": 4.808, "c": 7.921}, "sites": [["Ba", "1a", 0, 0, 0], ["Ca", "1b", 0, 0, 0.5], ["Ag", "4h", "1/3", "2/3", 0.3006]], "relaxed_in": "r²SCAN", "starting_structure": "a calculated one from the Alexandria database"}, "values": {"unscreened_plasma_energy_of_free_electrons_eV": 4.28, "least_unscreened_plasma_energy_over_polarisations_eV": 3.1, "polarisation_of_plasmon_and_onset": "across c", "lowest_plasmon_eV": 8.07, "interband_onset_eV": null, "reflectance_percent": {"450 nm": 63, "550 nm": 63, "633 nm": 64, "650 nm": 64}, "permittivity_at_633_nm": {"ε1": -9.8, "ε2": 12}, "interband_ε2": {"0.5 eV": 43, "0.75 eV": 34, "1 eV": 15, "1.25 eV": 20, "1.5 eV": 23, "2 eV": 11, "3 eV": 5.3, "5 eV": 3.8}, "plasmonic_quality_−ε1/ε2_at_633_nm": 0.84, "colour_CIELAB": {"L*": 83, "a*": 1, "b*": 1, "C*": 2}, "sunlight_absorbed_by_an_opaque_piece_percent": 36, "daylight_through_a_10_nm_film_percent": 43, "width_of_hyperbolic_range_eV": 0.0, "absorption_of_a_small_sphere_in_water_um2_per_um3": {"400 to 700 nm": 34, "700 to 1350 nm": 7.0}, "mean_interband_ε2_from_800_to_2500_nm": 25}, "ground_state": {"method": "r²SCAN", "program": "dft", "energy_above_hull_meV_per_atom": 0, "magnetic_order": "none"}, "notes_on_the_results": {"notes": ["The free electrons' plasma energy is 4.28 eV (4.8 across c and 3.1 along c). The plasmon is given for light polarised across c, where the crystal conducts best. That polarisation's ε₁ first rises through zero at 3.88 eV, but with an ε₂ of 2.1 that is too damped to count as a plasmon. With such a loss a zero counts only if its width is under a fifth of its energy, and this one's width is 1.67 eV. The lowest zero that is sharp, or has little loss, is the plasmon at 8.07 eV. By axis, the lowest plasmons are: none under 8 eV (a zero at 3.88 eV is too damped) across c and 4.43 eV (a zero at 0.51 eV is too damped) along c.", "Up to 8 eV, the mean ε₂ of the transitions between bands has local peaks of 24 at 1.4 eV and 4.4 at 5.4 eV. For light polarised across c, the ε₂ of the transitions between bands is already over 1 at 0.3 eV, the lowest energy that is looked at, so no onset is given. A clear window, in which it stays under 1 just above the plasmon, is looked for only where the plasmon lies under 5 eV.", "At 633 nm, by axis, ε is −14 + 12i across c and −0.62 + 11i along c. Depending on the polarisation, it reflects 74% across c and 45% along c, a contrast of 29 points.", "Between 0.5 and 5 eV, a small sphere of it in water absorbs with its most prominent peak at 3.36 eV, where its cross-section for each volume is 104 μm² per μm³ and ε is −2.6 + 2.2i for the polarisation that absorbs most. The sphere's plasmon needs ε₁ near −3.5 and a small ε₂.", "From 2.15 eV to 2.71 eV, ε₁ is negative for one polarisation and positive for another, and that is the widest of several such stretches. But to count as hyperbolic it has to be larger in size than ε₂ in both, and no such range is 0.05 eV wide. Within that stretch it comes nearest at 2.48 eV, where ε is −7.9 + 4.7i across c and 4.1 + 10i along c."]}, "run_times": {"this_property": ["r²SCAN single point with independent-particle optics (6 atoms, 486 k-points, 104 bands, k·p interpolation between the k-points): 55 s on 4 vCPUs (AMD EPYC)."]}}